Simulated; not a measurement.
{"formula": "Rb2PtClF3", "space_group": "Amm2", "property": "band gap", "method": {"name": "HSE06, without phonons or spin–orbit coupling, but for the values that name the coupling", "program": "dft", "known_error": "We have no test on such crystals, and in our tests on nine compounds of Pd, Pt or Ir without moments, none an oxide, fluoride or chloride, HSE06 missed the measured gap by 0.3 eV on average, either way."}, "notes": ["If this gap lies between the filled and the empty d levels of Pt, excitations within that shell can absorb light far below it.", "The change that spin–orbit coupling makes to the gap is from HSE06 made self-consistent with it.", "Coordinates of k are in the reciprocal axes of the conventional cell."], "structure": {"cell": {"a": 3.874, "b": 9.842, "c": 8.251}, "sites": [["Rb", "4d", 0, 0.2189, 0], ["Pt", "2b", 0.5, 0, 0.2726], ["Cl", "2b", 0.5, 0, 0.5483], ["F", "2b", 0.5, 0, 0.0279], ["F", "4e", 0.5, 0.2019, 0.2649]], "relaxed_in": "r²SCAN", "starting_structure": "a calculated one from the Open Quantum Materials Database"}, "values": {"band_gap_eV": 3.84, "gap_type": "indirect", "valence_top_at": "zone-boundary point k = (0.5, 0.5, 0.5)", "conduction_bottom_at": "zone-boundary point k = (0, 1, 0)", "least_direct_gap_eV": 3.99, "least_direct_gap_at": "zone-boundary point k = (0.5, 1, 0)", "band_gap_with_spin_orbit_eV": 3.68, "least_direct_gap_with_spin_orbit_eV": 3.83}, "ground_state": {"method": "r²SCAN", "program": "dft", "energy_above_hull_meV_per_atom": 37, "band_gap_eV": 2.51, "band_gap_with_spin_orbit_eV": 2.3, "magnetic_order": "none"}, "run_times": {"this_property": ["HSE06 single point with band energies, 2 runs (7 atoms, bands at 4 k-points): 10 s (45 k-points) and 12 s (54 k-points) on 16 vCPUs (Intel Xeon).", "HSE06+SOC single point with band energies (7 atoms, 45 k-points, bands at 4 k-points): 2.0 min on 16 vCPUs (Intel Xeon).", "Together these used 38 vCPU-minutes."]}}